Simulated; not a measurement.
{"title": "Ligand swap with a co-reactant, on α-cristobalite SiO₂(101) with 4.9 single silanols per nm²: first TaF₅ monomer binds at O–H and loses F as HF; and in this step AlHMe₂ monomer swaps H for the grafted group's F", "sort": "ligand swap with a co-reactant", "process": "Steps of this sort occur in a co-reactant's half-cycle of atomic layer deposition. These molecules and this surface are one of many combinations that were calculated for comparison, and need not be a working process.", "equation": "O–TaF₄* + AlHMe₂ → O–TaHF₃* + AlMe₂F", "notation": "A star marks what is bound to the surface. The atoms before a grafted atom count the surface's hydrogens that its ligands have taken, and it may be bonded to more. Me is methyl. AlHMe₂ arrives as a monomer. Such compounds can form dimers or chains, and the energies leave out what it takes to part those.", "surface": "α-cristobalite SiO₂(101) with 4.9 single silanols per nm², carrying the product of O–H* + TaF₅ → O–TaF₄* + HF. Its Ta atom is bonded to one O and one OH of the face's own", "molecules": ["TaF₅, tantalum pentafluoride", "AlHMe₂, hydridodimethylaluminium (DMAH)"], "series": [{"series": "on α-cristobalite SiO₂(101) with 4.9 single silanols per nm²: first TaL₅ binds at O–H and loses L as HL; and in this step AlHMe₂ monomer swaps H for the grafted group's L", "what_changes": "the ligand L", "here": "F"}, {"series": "on α-cristobalite SiO₂(101) with 4.9 single silanols per nm²: first TaF₅ monomer binds at O–H and loses F as HF; and in this step a molecule swaps H for the grafted group's F", "what_changes": "the molecule", "here": "AlHMe₂ monomer"}], "method": {"slab": "The slab was cut from the bulk crystal, with two sheets of tetrahedra. Its lowest layers are held at the bulk's places, and their cut bonds are capped with H. Its top was annealed with the learned potential PET-MAD-S 1.6, and r²SCAN+rVV10 then chose among several forms. The cell has r²SCAN+rVV10's own lattice constants. For this record DFT relaxed all but the 40 held atoms of the slab's 116 (TaSi₃₂H₁₅O₆₄F₄), in a periodic cell of 12.86 by 12.86 Å at 99° (1.63 nm²) that is 27.5 Å high. Any DFT that went into making the slab beforehand, as for its lattice constants, was done in our DFT code, another plane-wave PAW code.", "dft": "Plane-wave PAW DFT in VASP 6.6.1, with a cutoff of 500 eV, the Γ point alone, Gaussian smearing of 0.01 eV and a dipole correction. Each gas is one molecule in a box, at the same cutoff. The PAW datasets are VASP's Al, C_GW_new, F_GW_new, H_GW, O_GW_new, Si and Ta_sv_GW, whose projectors are applied in real space on slabs. Structures were converged on r²SCAN+rVV10's own forces, to 0.03 eV/Å unless a doubt says otherwise, by our optimiser, in which a learned potential only chooses the next point. Each energy is then a single point from a fresh start, with its total moment held at a whole number. Where a closed shell on a slab had orbitals that polarise easily, or a narrow gap, a start with opposed moments was tried too, and a triplet if that won, if the gap was narrow or, in r²SCAN+rVV10, if one atom had filled and empty levels close together. A molecule with a small gap was tried at other total moments. Other methods began from r²SCAN+rVV10's moments, and on a slab kept an open shell's total. The lowest state is given, and that search can miss a lower one. The values in HSE06-D3(BJ), rev-vdW-DF2 and RPBE are such single points on r²SCAN+rVV10's structures, and not those methods' own minima or saddles. RPBE has no dispersion term, so can put a state that dispersion binds, as it does a large adsorbed molecule, far too high. Short launches in RPBE start each run, seed its spins, and print the charges of r²SCAN+rVV10's orbitals, which they then hold still. Their energies and forces, of which VASP can warn, aren't used.", "search": "Paths were searched with the potential PET-MAD (PET-MAD-S 1.6, learned from r²SCAN without spin), with D3(BJ) added. From 4 choices of reacting atoms it relaxed 224 poses with the bonds half made, tried to climb from 43 of them to saddles, and drove the bonds from 20 other starts, and found 18 paths, repeats included. A second learned potential made 184 further searches for saddles and relaxed 200 poses of the adsorbed gas. 10 of the lowest paths were then tried in DFT. The record gives one that runs downhill from the gas if there is one, and otherwise the lowest, preferring those without side reactions. Each saddle has a negative curvature in DFT, and was followed down on both sides. A lower path, or another reaction altogether, may exist. Any barrier between the gas and the path's start wasn't searched for in DFT.", "zero_point_terms": "They are harmonic, from the vibrations of 18 atoms at and around the reacting bonds, with all the others held. Each is for r²SCAN+rVV10's own states, and needn't suit a method whose value is between others. DFT's are from central differences of 0.03 Å, which soften the turning of an X–H, so that a free H₂'s or HF's reads up to about 200i cm⁻¹. "}, "known_errors": ["This sort of step hasn't been checked against measurements. Where 17 of our saddles' energies from the gas were set against experiments, mostly for small molecules on silicon and metals, r²SCAN+rVV10 was off by 0.38 eV on average (70% of their mean size), and too low in 16. On the same structures the error was 0.30 eV (55%) in rev-vdW-DF2, 0.28 eV (51%) in RPBE. These checks, and any counts of repeated searches, are from calculations in our DFT code, another code. On our DFT code's structures for 81 cases, VASP's barriers and energies differed from that code's by a mean 0.016 eV in r²SCAN+rVV10 (1.4% of their mean size), by 0.009 eV or less in HSE06-D3(BJ) and RPBE (under 1%), and by 0.031 eV in rev-vdW-DF2 (3%). In the 38 quickest of 64 cases that were repeated whole, r²SCAN+rVV10's values differed by a median 0.013 eV (1%). But three of those searches ended with another path or site, and had values up to fourfold, or 1.5 eV, apart.", "In 97 random steps of this kind, searched with one potential, a second search with twice the tries found a path more than 0.1 eV lower, or one with no barrier, in 16, where barriers averaged 0.9 eV. Three slower ones hadn't ended, and neither search can find a mechanism that wasn't among its routes.", "In our DFT code, a finer k-mesh moved barriers and reaction energies by under 0.01 eV on average (under 1%), and by 0.17 eV at most.", "Energies are electronic ones, extrapolated to no smearing, with no zero-point, thermal or entropy terms and no spin–orbit coupling. They hold for this slab and coverage, and the slab's size wasn't varied for this case."], "doubts": ["Some of these results are doubtful; see the notes after them."], "reacting_bonds": {"site_and_mechanism": "through a ring of four atoms", "bonds_to_form": ["Ta112–H118", "Al117–F114"], "bonds_to_break": ["H118–Al117"], "bonds_free_to_break_or_stay": ["Ta112–F114"]}, "outcome": "One saddle was found on the path. The path's largest rise is from the path's start to the products apart.", "values": [{"quantity": "barrier", "definition": "The energy of the saddle less that of the path's start.", "eV": {"r²SCAN+rVV10": 0.23, "HSE06-D3(BJ)": 0.19, "rev-vdW-DF2": 0.23, "RPBE": 0.24}, "agreement": "The slab's 3 methods with dispersion span 0.04 eV, or 17% of r²SCAN+rVV10's value.", "zero_point_term_to_add_eV": {"r²SCAN+rVV10": -0.02}}, {"quantity": "saddle's energy from the gas", "definition": "The energy of the saddle less that of the reactants apart. It's negative where the saddle lies below the gas's level.", "eV": {"r²SCAN+rVV10": -1.21, "HSE06-D3(BJ)": -1.17, "rev-vdW-DF2": -0.98, "RPBE": -0.06}, "agreement": "The slab's 3 methods with dispersion agree on the sign, and span 0.23 eV, or 19% of r²SCAN+rVV10's value. RPBE, without dispersion, has the same sign as r²SCAN+rVV10.", "zero_point_term_to_add_eV": {"r²SCAN+rVV10": 0.11}}, {"quantity": "reverse barrier", "definition": "The energy of the saddle less that of the path's end.", "eV": {"r²SCAN+rVV10": 0.09, "HSE06-D3(BJ)": 0.09, "rev-vdW-DF2": 0.06, "RPBE": 0.02}, "agreement": "The slab's 3 methods with dispersion span 0.03 eV.", "zero_point_term_to_add_eV": {"r²SCAN+rVV10": 0.0}}, {"quantity": "largest rise", "definition": "Each method's own largest rise from one state to a later one, between the reactants and the products, among the states that it calculated. In r²SCAN+rVV10 it's from the path's start to the products apart.", "eV": {"r²SCAN+rVV10": 1.53, "HSE06-D3(BJ)": 1.4, "rev-vdW-DF2": 1.25, "RPBE": 0.33}, "agreement": "The slab's 3 methods with dispersion span 0.28 eV, or 18% of r²SCAN+rVV10's value.", "zero_point_term_to_add_eV": {"r²SCAN+rVV10": -0.08}}, {"quantity": "adsorption energy", "definition": "The energy of the path's start less that of the reactants apart. It's negative where the gas binds. Only places near the reacting sites were searched.", "eV": {"r²SCAN+rVV10": -1.44, "HSE06-D3(BJ)": -1.36, "rev-vdW-DF2": -1.2, "RPBE": -0.29}, "agreement": "The slab's 3 methods with dispersion agree on the sign, and span 0.24 eV, or 17% of r²SCAN+rVV10's value. RPBE, without dispersion, has the same sign as r²SCAN+rVV10.", "zero_point_term_to_add_eV": {"r²SCAN+rVV10": 0.13}}, {"quantity": "reaction energy", "definition": "The energy of the products apart less that of the reactants apart. It's negative where the step releases energy. The surface after was relaxed from this path's end, and may not be in its lowest form.", "eV": {"r²SCAN+rVV10": 0.09, "HSE06-D3(BJ)": 0.03, "rev-vdW-DF2": 0.05, "RPBE": 0.04}, "agreement": "The slab's 3 methods with dispersion agree on the sign, and span 0.06 eV. RPBE, without dispersion, has the same sign as r²SCAN+rVV10.", "zero_point_term_to_add_eV": {"r²SCAN+rVV10": 0.06}}, {"quantity": "reaction energy to the lowest product found", "definition": "The same equation's energy, to the lowest product of a separate search over sites and conformers, which a learned potential proposed and DFT relaxed. No path to that product was calculated. This case's series take this value. Its route or site, before it relaxed: through a ring of four atoms. In it Ta112 is bonded to H118, F116, F115, O98, F114 and O104; H118 is bonded to Ta112.", "eV": {"r²SCAN+rVV10": -0.01, "HSE06-D3(BJ)": -0.07, "rev-vdW-DF2": -0.02, "RPBE": -0.08}, "agreement": "The slab's 3 methods with dispersion agree on the sign, and span 0.06 eV."}, {"quantity": "reaction energy before anything leaves", "definition": "The energy of the path's end less that of the reactants apart.", "eV": {"r²SCAN+rVV10": -1.31, "HSE06-D3(BJ)": -1.26, "rev-vdW-DF2": -1.04, "RPBE": -0.08}, "agreement": "The slab's 3 methods with dispersion agree on the sign, and span 0.27 eV, or 21% of r²SCAN+rVV10's value. RPBE, without dispersion, has the same sign as r²SCAN+rVV10.", "zero_point_term_to_add_eV": {"r²SCAN+rVV10": 0.11}}, {"quantity": "desorption energy of what leaves", "definition": "The energy of the products apart less that of the path's end. It includes the surface's relaxation afterwards, and no barrier to it was searched for.", "eV": {"r²SCAN+rVV10": 1.39, "HSE06-D3(BJ)": 1.29, "rev-vdW-DF2": 1.09, "RPBE": 0.12}, "agreement": "The slab's 3 methods with dispersion agree on the sign, and span 0.30 eV, or 22% of r²SCAN+rVV10's value. RPBE, without dispersion, has the same sign as r²SCAN+rVV10.", "zero_point_term_to_add_eV": {"r²SCAN+rVV10": -0.06}}], "rate_constants": {"about": "log₁₀ of rates in s⁻¹ over one saddle at one site, by harmonic transition-state theory. Each takes its method's energies, and r²SCAN+rVV10's quantum vibrations of the atoms that the zero-point terms cover, with those under 50 cm⁻¹ raised to that. The spread is that of the methods with dispersion. It isn't the whole error, since tunnelling, other paths, anharmonic motion and the other atoms' entropy are left out. None is given where a barrier is too low for the theory, or from a molecule that the method binds by under 3kT. They haven't been checked against measurements, and aren't rates of growth or etching.", "tables": [{"of": "From the path's start over the saddle. The molecule can desorb instead, so this doesn't rank gases by how readily they react. The products lie above this saddle, so the whole step can be far slower.", "rates": [{"celsius": 100, "log10_per_second": {"r²SCAN+rVV10": 9.8, "HSE06-D3(BJ)": 10.2, "rev-vdW-DF2": 9.8, "RPBE": 9.7}, "spread_in_decades": 0.4}, {"celsius": 200, "log10_per_second": {"r²SCAN+rVV10": 10.4, "HSE06-D3(BJ)": 10.8, "rev-vdW-DF2": 10.4, "RPBE": 10.3}, "spread_in_decades": 0.4}, {"celsius": 300, "log10_per_second": {"r²SCAN+rVV10": 10.8, "HSE06-D3(BJ)": 11.1, "rev-vdW-DF2": 10.8, "RPBE": 10.8}, "spread_in_decades": 0.3}, {"celsius": 400, "log10_per_second": {"r²SCAN+rVV10": 11.1, "HSE06-D3(BJ)": 11.4, "rev-vdW-DF2": 11.1, "RPBE": null}, "spread_in_decades": 0.3}]}, {"of": "Backwards from the path's end over the saddle. The molecule can desorb instead, so this doesn't rank gases by how readily they react.", "rates": [{"celsius": 100, "log10_per_second": {"r²SCAN+rVV10": 10.5, "HSE06-D3(BJ)": 10.5, "rev-vdW-DF2": 11.0, "RPBE": null}, "spread_in_decades": 0.5}, {"celsius": 200, "log10_per_second": {"r²SCAN+rVV10": 10.8, "HSE06-D3(BJ)": 10.8, "rev-vdW-DF2": 11.1, "RPBE": null}, "spread_in_decades": 0.3}, {"celsius": 300, "log10_per_second": {"r²SCAN+rVV10": 11.0, "HSE06-D3(BJ)": 11.0, "rev-vdW-DF2": 11.2, "RPBE": null}, "spread_in_decades": 0.2}, {"celsius": 400, "log10_per_second": {"r²SCAN+rVV10": 11.1, "HSE06-D3(BJ)": 11.1, "rev-vdW-DF2": 11.3, "RPBE": null}, "spread_in_decades": 0.2}]}]}, "notes": ["The first path began above the adsorbed complex, and had its top at -0.80 eV from the reactants apart in r²SCAN+rVV10. So the potential also drove the step's bonds from that complex, and DFT tried the lowest of those paths. This record gives the second path. The first's last energy is -0.01 eV.", "HSE06-D3(BJ)'s exact exchange is on VASP's coarser grid (PRECFOCK = Fast). "], "states": {"about": "All of these are r²SCAN+rVV10's, unless a key names another method. An atom's number is its place in the cell, and a bonded neighbour is any atom within about 1.3 times the sum of the covalent radii, which at a saddle can be a mere contact. Energies count from the surface before the step, with any arriving gas far away. An imaginary wavenumber is from DFT's curvature along a direction that the optimiser's model gave, so its size is roughly a lower limit. Stiff vibrations are the harmonic ones above 1300 cm⁻¹, of the atoms around the reacting bonds alone. A slab's gap and edges are those of the whole thin slab at its k-points, surface states and underside included, so they aren't the material's own. Where a molecule has no bound empty level, its LUMO is a state of its box. The dipole is the whole cell's, and is positive where its positive end is on top. Bader's charges are from VASP's smooth valence density, in basins that critic2 found, and in tests lay up to 0.23 e from those of our DFT code (about 6% of Si's, and 10% of H's). ", "in_order": [{"state": "the surface before the step", "is": "a minimum", "lengths_Å": {"Ta112–F114": 1.91}, "stiff_vibrations_per_cm": [3735], "bonded_neighbours_Å": {"Ta112": "F113 1.84, F116 1.89, F115 1.90, F114 1.91, O98 1.91, O104 2.29", "F114": "Ta112 1.91"}, "bader_charges_e": {"Ta112": 3.14, "F114": -0.69}, "gap_eV": {"r²SCAN+rVV10": 5.0, "HSE06-D3(BJ)": 6.3}, "band_edges_from_the_vacuum_eV": {"r²SCAN+rVV10": {"highest_filled": -8.42, "lowest_empty": -3.42}, "HSE06-D3(BJ)": {"highest_filled": -9.36, "lowest_empty": -3.06}}, "dipole_e_Å": -0.36}, {"state": "the arriving gas", "is": "a molecule of AlC₂H₇", "lengths_Å": {"H118–Al117": 1.59}, "bonded_neighbours_Å": {"Al117": "H118 1.59, C119 1.95, C123 1.95", "H118": "Al117 1.59"}, "bader_charges_e": {"Al117": 2.22, "H118": -0.73}, "homo_lumo_gap_eV": {"r²SCAN+rVV10": 5.48, "HSE06-D3(BJ)": 6.14}}, {"state": "the path's start", "is": "a minimum", "energy_eV": -1.44, "lengths_Å": {"Ta112–H118": 1.89, "Al117–F114": 1.89, "H118–Al117": 1.76, "Ta112–F114": 2.06}, "bonded_neighbours_Å": {"Ta112": "F113 1.86, F116 1.89, F115 1.92, F114 2.06, H118 1.89, O98 1.92, O104 2.45", "F114": "Al117 1.89, Ta112 2.06", "Al117": "H118 1.76, F114 1.89, C119 1.95, C123 1.95, O97 2.20", "H118": "Al117 1.76, Ta112 1.89"}, "bader_charges_e": {"Ta112": 3.03, "F114": -0.79, "Al117": 2.34, "H118": -0.59, "sum over the atoms from the gas": 0.3}, "gap_eV": {"r²SCAN+rVV10": 3.73, "HSE06-D3(BJ)": 4.73}, "dipole_e_Å": -0.58, "other_bonds_since_the_reactants": "O97–Al117 formed"}, {"state": "the saddle", "is": "a saddle", "energy_eV": -1.21, "lengths_Å": {"Ta112–H118": 1.78, "Al117–F114": 1.79, "H118–Al117": 2.44, "Ta112–F114": 2.16}, "angles_deg": {"Al117–H118–Ta112": 108, "F114–Ta112–H118": 66, "H118–Al117–F114": 59, "Ta112–F114–Al117": 121}, "bonded_neighbours_Å": {"Ta112": "H118 1.78, F113 1.86, F116 1.90, F115 1.93, F114 2.16, O98 1.94, O104 2.48", "F114": "Al117 1.79, Ta112 2.16", "Al117": "F114 1.79, C119 1.95, C123 1.95, O97 2.01", "H118": "Ta112 1.78"}, "bader_charges_e": {"Ta112": 2.96, "F114": -0.83, "Al117": 2.36, "H118": -0.44}, "gap_eV": {"r²SCAN+rVV10": 4.08, "HSE06-D3(BJ)": 5.11}, "dipole_e_Å": -0.59, "other_bonds_since_the_reactants": "O97–Al117 formed"}, {"state": "the path's end", "is": "a minimum", "energy_eV": -1.31, "lengths_Å": {"Ta112–H118": 1.76, "Al117–F114": 1.75, "H118–Al117": 3.14, "Ta112–F114": 2.21}, "bonded_neighbours_Å": {"Ta112": "H118 1.76, F113 1.87, F116 1.90, F115 1.92, F114 2.21, O98 1.96, O104 2.42", "F114": "Al117 1.75, Ta112 2.21", "Al117": "F114 1.75, C119 1.94, C123 1.95, O97 1.95", "H118": "Ta112 1.76"}, "bader_charges_e": {"Ta112": 2.94, "F114": -0.84, "Al117": 2.36, "H118": -0.39}, "gap_eV": {"r²SCAN+rVV10": 4.21, "HSE06-D3(BJ)": 5.27}, "dipole_e_Å": -0.56, "other_bonds_since_the_reactants": "O97–Al117 formed"}, {"state": "the surface after the step", "is": "a minimum", "lengths_Å": {"Ta112–H118": 1.76}, "stiff_vibrations_per_cm": [1916, 3622], "bonded_neighbours_Å": {"Ta112": "H118 1.76, F113 1.84, F116 1.88, F115 1.92, O98 1.92, O104 2.36", "H118": "Ta112 1.76"}, "bader_charges_e": {"Ta112": 2.9, "H118": -0.39}, "gap_eV": {"r²SCAN+rVV10": 5.09, "HSE06-D3(BJ)": 6.18}, "band_edges_from_the_vacuum_eV": {"r²SCAN+rVV10": {"highest_filled": -8.04, "lowest_empty": -2.94}, "HSE06-D3(BJ)": {"highest_filled": -8.76, "lowest_empty": -2.57}}, "dipole_e_Å": -0.43}, {"state": "the leaving gas", "is": "a molecule of AlC₂H₆F", "lengths_Å": {"Al117–F114": 1.66}, "bonded_neighbours_Å": {"F114": "Al117 1.66", "Al117": "F114 1.66, C123 1.94, C119 1.94"}, "bader_charges_e": {"F114": -0.86, "Al117": 2.32}, "homo_lumo_gap_eV": {"r²SCAN+rVV10": 6.13, "HSE06-D3(BJ)": 6.67}}]}, "structures": {"about": "Positions in Å of the reacting groups and the atoms that hold them, with the vacuum along +z. The slab is periodic in its plane, so two bonded atoms may be printed a cell apart. The minima and saddles are r²SCAN+rVV10's.", "the path's start": "O97 5.14 7.97 13.94; O98 1.68 11.08 13.89; O104 4.73 11.79 14.21; Ta112 2.72 11.25 15.50; F113 1.23 11.51 16.58; F114 2.55 9.48 16.53; F115 2.73 13.16 15.28; F116 4.21 11.46 16.65; Al117 3.83 8.39 15.66; H118 3.60 9.81 14.64; C119 5.44 8.55 16.76; H120 6.14 9.31 16.40; H121 5.98 7.60 16.80; H122 5.20 8.83 17.79; C123 2.70 6.81 15.46; H124 2.61 6.37 16.46; H125 1.68 7.05 15.13; H126 3.09 6.04 14.79", "the saddle": "O97 5.17 7.94 13.97; O98 1.62 11.09 13.86; O104 4.80 11.84 14.25; Ta112 2.77 11.03 15.41; F113 1.31 10.87 16.56; F114 2.80 9.00 16.16; F115 2.69 12.95 15.38; F116 4.23 11.16 16.62; Al117 4.09 7.87 15.67; H118 3.61 9.86 14.35; C119 5.63 8.20 16.81; H120 6.13 9.15 16.59; H121 6.38 7.41 16.73; H122 5.34 8.26 17.87; C123 3.12 6.20 15.39; H124 2.67 5.90 16.34; H125 2.31 6.30 14.67; H126 3.76 5.38 15.06", "the path's end": "O97 5.18 7.83 14.01; O98 1.56 11.14 13.83; O104 4.88 11.95 14.30; Ta112 2.89 10.96 15.26; F113 1.51 10.53 16.45; F114 2.97 8.77 15.56; F115 2.73 12.86 15.45; F116 4.29 10.86 16.53; Al117 4.15 7.48 15.63; H118 3.67 10.09 13.94; C119 5.54 7.81 16.95; H120 6.06 8.77 16.78; H121 6.30 7.02 16.95; H122 5.13 7.86 17.96; C123 3.20 5.80 15.36; H124 2.50 5.64 16.19; H125 2.62 5.79 14.44; H126 3.87 4.94 15.34"}, "notes_on_the_results": {"doubts": ["In the adsorbed state H118 and F114 already bridge Ta and Al, so the barrier is that of opening this ring at Al–H."]}, "run_times": ["search for the lowest product with the learned potential PET-MAD and D3(BJ), 2 runs (118 to 126 atoms): 237 to 775 s each on 16 vCPUs (AMD EPYC, Intel Xeon).", "first guesses at the step's saddles with the learned potential PET-MAD and D3(BJ), 2 runs (118 to 126 atoms): 335 to 574 s each on 16 vCPUs (AMD EPYC, Intel Xeon).", "relaxations with a learned potential, and not DFT, 3 runs (116 to 126 atoms): 31 to 49 s each on one shared H100.", "checks of the proposed structures with the learned potential PET-MAD and D3(BJ), 3 runs (118 to 126 atoms): 32 to 541 s each on 8 vCPUs (AMD EPYC, Intel Xeon).", "r²SCAN+rVV10 relaxation in VASP, with the learned potential PET-MAD choosing the steps, 16 runs (112 to 126 atoms): 262 to 1,058 s each on 32 vCPUs (AMD EPYC, Intel Xeon).", "r²SCAN+rVV10 single point in VASP, after a rough start in RPBE, 22 runs (112 to 126 atoms): 276 to 1,379 s each on 32 vCPUs (AMD EPYC, Intel Xeon).", "r²SCAN+rVV10 relaxation of a molecule in VASP, with the learned potential PET-MAD choosing the steps, 4 runs (6 to 10 atoms): 130 to 268 s each on 8 vCPUs (AMD EPYC, Intel Xeon).", "r²SCAN+rVV10 single point of a molecule in VASP, after a rough start in RPBE, 4 runs (6 to 10 atoms): 109 to 239 s each on 8 vCPUs (AMD EPYC).", "search for the step's paths with the learned potential PET-MAD and D3(BJ) (126 atoms): 4,441 s on 16 vCPUs (AMD EPYC).", "searches for saddles and their ends with a learned potential, and not DFT, 3 runs (126 atoms): 22 to 376 s each on one shared H100.", "turning groups about their bonds, with no energies: 3 s on 4 vCPUs (AMD EPYC).", "r²SCAN+rVV10 search for saddles and their ends in VASP, with the learned potential PET-MAD choosing the steps, 2 runs (126 atoms): 1,519 to 10,837 s each on 32 vCPUs (AMD EPYC).", "rev-vdW-DF2 single point of a molecule in VASP, after a rough start in RPBE, 3 runs (10 atoms): 65 to 69 s each on 8 vCPUs (AMD EPYC).", "RPBE single point of a molecule in VASP, after a rough start in RPBE, 3 runs (10 atoms): 37 to 56 s each on 8 vCPUs (AMD EPYC).", "HSE06-D3(BJ) single point of a molecule in VASP, after a rough start in RPBE, 3 runs (10 atoms): 54 to 57 s each on 8 vCPUs (AMD EPYC).", "rev-vdW-DF2 single point in VASP, after a rough start in RPBE, 10 runs (116 to 126 atoms): 370 to 974 s each on 16 vCPUs (AMD EPYC, Intel Xeon).", "RPBE single point in VASP, after a rough start in RPBE, 10 runs (116 to 126 atoms): 163 to 970 s each on 16 vCPUs (AMD EPYC, Intel Xeon).", "HSE06-D3(BJ) single point in VASP, after a rough start in RPBE, 10 runs (116 to 126 atoms): 537 to 3,198 s each on 32 vCPUs (AMD EPYC, Intel Xeon).", "r²SCAN+rVV10 force constants by finite differences in VASP, 9 runs (116 to 126 atoms): 4,996 to 13,864 s each on 32 vCPUs (AMD EPYC, Intel Xeon).", "r²SCAN+rVV10 force constants by finite differences in VASP, 3 runs (10 atoms): 2,002 to 2,520 s each on 8 vCPUs (AMD EPYC).", "search for paths from the adsorbed complex with the learned potential PET-MAD and D3(BJ) (126 atoms): 1,457 s on 8 vCPUs (AMD EPYC).", "r²SCAN+rVV10 search for a saddle in VASP, with the learned potential PET-MAD choosing the steps (126 atoms): 492 s on 32 vCPUs (AMD EPYC)."]}